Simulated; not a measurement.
{"formula": "La2Au6In", "space_group": "P-3m1", "property": "orbital make-up of the electronic states", "method": {"name": "r²SCAN, with Löwdin's projections of the states", "program": "our DFT code", "known_error": "In our tests on 61 crystals, our DFT code and VASP agreed within 0.05 eV on a centre and 1 point on a share nine times in ten, but another choice of orbitals often changes a share by 10 to 60% of itself, and typically moves a centre by 0.1 eV, or by 0.3 for an early metal's d and 0.7 for a metal's p."}, "notes": ["Our DFT code projects the states on free atoms' orbitals, made orthogonal by Löwdin's method, and our own script averages over energy, so counts and shares are approximate.", "A shell's centre is the mean energy of the middle 80% of its filled states, over all its element's atoms, and its marks are the means around their 10% and 90% points. Its count includes its share of the bonds, so a formally empty shell has one too.", "Energies are from the Fermi level, and states are counted down to −12 eV, or −17 for La 5d, In 5s and In 5p. A shell may have gaps between its marks, so its centre is a mean and needn't be a level. Weight in a distant band can pull a mark far out, and the centre too.", "Densities of states are of both spins, and are converged to about 5%, except beside narrow peaks and in dips. Those at the Fermi level are averaged over about 0.1 eV, so beside a steep edge they take in its tail.", "The rest of the states lies in shells that aren't named, such as most elements' outer s, or in no orbital, as between the atoms. Most metals' empty p shells aren't projected on, so their neighbours' counts and shares take in part of that weight.", "The d shell of La is wide enough to take in part of the neighbours' states, so its weight in the filled states and at the Fermi level can be too high.", "The f shell of La is empty in the free atom, so its count is mixed in from other states, and its weight in the filled states and at the Fermi level depends much on the projection.", "These states are calculated without spin–orbit coupling, which would split Au 5d and In 5p."], "structure": {"cell": {"a": 6.467, "c": 5.629}, "sites": [["La", "2d", "1/3", "2/3", 0.1689], ["Au", "6i", 0.186, 0.814, 0.6756], ["In", "1a", 0, 0, 0]], "relaxed_in": "r²SCAN", "starting_structure": "a calculated one from the Alexandria database"}, "values": {"filled_shells": {"La 5d": {"electrons_per_atom": 2.1, "centre_eV": -3.04, "lower_mark_eV": -6.2, "upper_mark_eV": -0.3}, "La 4f": {"electrons_per_atom": 0.2, "centre_eV": -2.46, "lower_mark_eV": -5.6, "upper_mark_eV": -0.2}, "Au 5d": {"electrons_per_atom": 9.6, "centre_eV": -4.62, "lower_mark_eV": -5.9, "upper_mark_eV": -3.2}, "In 5s": {"electrons_per_atom": 1.3, "centre_eV": -6.05, "lower_mark_eV": -8.0, "upper_mark_eV": -1.3}, "In 5p": {"electrons_per_atom": 2.4, "centre_eV": -3.06, "lower_mark_eV": -6.1, "upper_mark_eV": -0.5}}, "states_at_the_fermi_level_per_eV_per_atom": 0.46, "mean_states_per_eV_per_atom_in_ranges_from_the_fermi_level": {"−1.5 to 0 eV": 0.37, "−0.3 to 0 eV": 0.42, "0 to 0.3 eV": 0.46, "0 to 1.5 eV": 0.64}, "shares_at_the_fermi_level_percent": {"La 5d": 43, "In 5p": 12, "Au 5d": 10, "La 4f": 5, "In 5s": 2, "the rest": 28}, "states_at_the_fermi_level_per_eV_per_atom_of_its_element": {"La 5d": 0.89, "La 4f": 0.11, "Au 5d": 0.067, "In 5s": 0.098, "In 5p": 0.49}}, "ground_state": {"method": "r²SCAN", "program": "our DFT code", "energy_above_hull_meV_per_atom": 42, "magnetic_order": "none"}, "notes_on_the_results": {"notes": ["Within 1.5 eV of the Fermi level the density of states, per eV and atom and averaged over about 0.1 eV, is highest (0.86) at +1.35 eV. Within 1.5 eV of the Fermi level it is lowest (0.29) at −1.30 eV."]}, "run_times": {"this_property": ["Our DFT code, r²SCAN single point with density of states (9 atoms, 7×7×7 k-mesh, 12×12×12 k-mesh for the density of states): 24 s on 16 vCPUs (AMD EPYC)."]}}